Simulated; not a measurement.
{"formula": "Sc3Co7Ni2", "space_group": "R-3m", "property": "orbital make-up of the electronic states", "method": {"name": "r²SCAN, with Löwdin's projections of the states", "program": "our DFT code", "known_error": "In our tests on 61 crystals, our DFT code and VASP agreed within 0.05 eV on a centre and 1 point on a share nine times in ten, but another choice of orbitals often changes a share by 10 to 60% of itself, and typically moves a centre by 0.1 eV, or by 0.3 for an early metal's d and 0.7 for a metal's p."}, "notes": ["Our DFT code projects the states on free atoms' orbitals, made orthogonal by Löwdin's method, and our own script averages over energy, so counts and shares are approximate.", "A shell's centre is the mean energy of the middle 80% of its filled states, over all its element's atoms, and its marks are the means around their 10% and 90% points. Its count includes its share of the bonds, so a formally empty shell has one too.", "Energies are from the Fermi level, and states are counted down to −12 eV, or −17 for Sc 3d. A shell may have gaps between its marks, so its centre is a mean and needn't be a level. Weight in a distant band can pull a mark far out, and the centre too.", "Densities of states are of both spins, and are converged to about 5%, except beside narrow peaks and in dips. Those at the Fermi level are averaged over about 0.1 eV, so beside a steep edge they take in its tail.", "The rest of the states lies in shells that aren't named, such as most elements' outer s, or in no orbital, as between the atoms. Most metals' empty p shells aren't projected on, so their neighbours' counts and shares take in part of that weight.", "The d shell of Sc is wide enough to take in part of the neighbours' states, so its weight in the filled states and at the Fermi level can be too high.", "The remaining notes are on the crystal's structure and ground state.", "r²SCAN puts the magnetic metals Cr, Fe and Co too low in energy beside many of their compounds, so one that has been made can seem unstable, most of all where that element is among its competing phases.", "r²SCAN can give a metal moments that are too large, or that the real one lacks, and can choose the wrong order."], "structure": {"cell": {"a": 4.773, "c": 24.009}, "sites": [["Sc", "3a", 0, 0, 0], ["Sc", "6c", 0, 0, 0.1404], ["Co", "3b", 0, 0, 0.5], ["Co", "18h", 0.1664, 0.8336, 0.2503], ["Ni", "6c", 0, 0, 0.3332]], "relaxed_in": "r²SCAN", "starting_structure": "a calculated one from the Alexandria database"}, "values": {"filled_shells": {"Sc 3d": {"electrons_per_atom": 1.9, "centre_eV": -2.33, "lower_mark_eV": -4.6, "upper_mark_eV": -0.5}, "Co 3d": {"electrons_per_atom": 7.8, "centre_eV": -2.7, "lower_mark_eV": -4.4, "upper_mark_eV": -0.9}, "Ni 3d": {"electrons_per_atom": 8.8, "centre_eV": -2.15, "lower_mark_eV": -3.9, "upper_mark_eV": -0.8}}, "states_at_the_fermi_level_per_eV_per_atom": 0.91, "mean_states_per_eV_per_atom_in_ranges_from_the_fermi_level": {"−1.5 to 0 eV": 1.03, "−0.3 to 0 eV": 0.86, "0 to 0.3 eV": 1.03, "0 to 1.5 eV": 0.97}, "shares_at_the_fermi_level_percent": {"Co 3d": 63, "Ni 3d": 12, "Sc 3d": 12, "the rest": 12}, "states_at_the_fermi_level_per_eV_per_atom_of_its_element": {"Sc 3d": 0.45, "Co 3d": 0.99, "Ni 3d": 0.68}}, "ground_state": {"method": "r²SCAN", "program": "our DFT code", "energy_above_hull_meV_per_atom": 38, "magnetic_order": "ferromagnetic"}, "notes_on_the_results": {"notes": ["Within 1.5 eV of the Fermi level the density of states, per eV and atom and averaged over about 0.1 eV, is highest (1.70) at −1.30 eV. Within 1.5 eV of the Fermi level it is lowest (0.55) at −0.85 eV."]}, "run_times": {"this_property": ["Our DFT code, r²SCAN single point with density of states (12 atoms, 9×9×9 k-mesh, 16×16×16 k-mesh for the density of states, spin-polarised): 1.7 min on 16 vCPUs (AMD EPYC)."]}}